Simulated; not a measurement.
{"formula": "Y2PdSi2", "space_group": "C2/m", "property": "magnetic moments under pressure", "method": {"name": "r²SCAN, from cells of slightly less and more volume with the shape and atoms relaxed, at 0 K", "program": "dft", "known_error": "In our tests of r²SCAN on three strongly magnetic metals, the net moment's fall with pressure was within 12% of the measured one in two of them, but three times too small in YFe₂, and in 29 crystals whose d ln m/d ln V was 1 or more, another meta-GGA found no magnetic order in half, and typically differed by a factor of two in the rest."}, "notes": ["The remaining notes are on the crystal's structure and ground state.", "r²SCAN can give a metal moments that are too large, or that the real one lacks, and can choose the wrong order."], "values": {"log_moment_slope_with_log_volume": -0.05, "hydrostatic_bulk_modulus_GPa": 105}, "structure": {"cell": {"a": 10.5, "b": 4.253, "c": 10.155, "beta": 118.2}, "sites": [["Y", "4i", 0.0041, 0, 0.3239], ["Y", "4i", 0.188, 0, 0.1044], ["Pd", "4i", 0.2724, 0, 0.6403], ["Si", "4i", 0.3666, 0, 0.4374], ["Si", "4i", 0.4869, 0, 0.1154]], "relaxed_in": "r²SCAN", "starting_structure": "a calculated one from the Alexandria database"}, "ground_state": {"method": "r²SCAN", "program": "dft", "energy_above_hull_meV_per_atom": 5, "magnetic_order": "ferromagnetic"}, "notes_on_the_results": {"notes": ["With 2% less and more volume (steps of 0.02 in ln V), and the shape and atoms relaxed, in the same magnetic order, the pressure changes by +2.19 and −2.01 GPa, which is a bulk modulus of 105 GPa. Each 1% of volume changes a by 0.32%, b by 0.31% and c by 0.39%, and the angles too.", "The integral of the spin density's size, which is 0.14 μB per atom, changes by +0.05% when squeezed and by −0.14% when stretched, so d ln m/d ln V is −0.05. The net moment changes by +0.002 and −0.002 μB per formula unit."]}, "run_times": {"this_property": ["r²SCAN relaxation in a fixed cell, 7 runs (10 atoms, 480 k-points, spin-polarised): from 20 s (2 steps) to 2.2 min (4 steps) on 16 vCPUs, summing to 7.9 min."]}}